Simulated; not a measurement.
{"formula": "K2AgNpCl8", "space_group": "P2/m", "property": "refractive index and optical absorption", "method": {"name": "r²SCAN+rVV10 by independent particles, moved to HSE06's gap, without excitons, local fields, phonons or spin–orbit coupling", "program": "dft", "known_error": "We have no test on magnets, and in our tests on 54 other crystals with direct gaps over 1.2 eV, it missed the refractive index measured below the gap by 3% on average."}, "notes": ["Spin–orbit coupling, which is left out, splits a partly filled f shell, and may change the gap and this spectrum markedly.", "The onsets share the error of HSE06's gap. We have no test on such magnets, and in our tests on four magnetic dioxides of actinides HSE06 missed the measured gap by 0.3 eV on average.", "The remaining notes are on the crystal's structure and ground state.", "A partly filled 5f shell has several states in r²SCAN, and a calculation can end in one that is up to 0.1 eV per atom above the lowest, with another gap and another ranking of the magnetic orders.", "The ground state's moments on neptunium are the spins alone, without the orbital moments that spin–orbit coupling brings. The real moments on neptunium, and their order, may be quite different, or they may vanish.", "r²SCAN puts the filled 5f levels of neptunium too high and the empty ones too low, so the real gap may be much wider than r²SCAN's, as it was by 1.5 to 2 eV in our tests of three dioxides.", "The ground state's two gaps alone don't show whether spin–orbit coupling has inverted the bands.", "With spin–orbit coupling a gap in r²SCAN+rVV10 is usually too narrow, unless the bands are inverted, so it needn't be nearer the real one than the gap without.", "r²SCAN+rVV10 can choose the wrong magnetic order, or give one to a crystal that really has none."], "caution": "Some of these results are doubtful; see the notes after them.", "structure": {"cell": {"a": 6.53, "b": 8.268, "c": 6.681, "beta": 93.55}, "sites": [["K", "2i", 0, 0.2375, 0], ["Ag", "1g", 0.5, 0, 0.5], ["Np", "1h", 0.5, 0.5, 0.5], ["Cl", "2m", 0.3074, 0, 0.1878], ["Cl", "2n", 0.2906, 0.5, 0.1594], ["Cl", "4o", 0.266, 0.2672, 0.6241]], "relaxed_in": "r²SCAN+rVV10", "starting_structure": "a calculated one from the Alexandria database"}, "values": {"refractive_index_at_long_wavelengths": 1.91, "electronic_permittivity": 3.65, "refractive_index_at_589_nm": 1.7, "refractive_index_at_589_nm_by_polarisation": {"along b": 1.22, "at 31° from a": 1.8, "at 35° from c": 1.99}, "birefringence_at_long_wavelengths": 0.349, "birefringence_at_589_nm": 0.771, "abbe_number": null, "onset_of_direct_absorption_at_1_per_μm_eV": 1.53, "onset_above_band_gap_eV": 0.18, "onset_of_direct_absorption_at_10_per_μm_eV": 1.55, "direct_absorption_at_589_nm_per_μm": 1.9, "efficiency_of_an_ideal_solar_cell_0.5_μm_thick_by_direct_absorption_percent": 24.9}, "ground_state": {"method": "r²SCAN+rVV10", "program": "dft", "energy_above_hull_meV_per_atom": 79, "magnetic_order": "ferrimagnetic", "kind_of_order_is_decided_in_this_method": false}, "notes_on_the_results": {"notes": ["Every transition is moved up by 1.13 eV, which makes the least direct gap 1.53 eV, as in HSE06. The band gap in HSE06 is 1.36 eV, and without a phonon or the flip of a spin nothing is absorbed between the two.", "The transition across r²SCAN+rVV10's least direct gap, at Γ, is forbidden or nearly so: its Kane energy 2|p|²/m is under 0.01 eV. No transition at that point up to 3.0 eV higher has a mean Kane energy of 1 eV. But absorption is strong just above that gap, so the transition across the least direct gap doesn't describe the edge.", "Some polarisation reaches 1 per μm at 1.53 eV, and at 1.79 eV all of them do, a spread of 0.26 eV. The first polarisation lies along b and the last at 40° from a, 90° apart.", "Up to 9 eV, the mean ε₂, smoothed by 0.1 eV, has 7 peaks, of which the lowest in energy and the most prominent are 3.6 at 1.6 eV, 1.9 at 3.6 eV, 2.9 at 6.3 eV and 2.4 at 8.3 eV.", "Light of 589 nm lies above the direct gap, so the index there is the real part of a complex one, which we haven't tested and which can change fast with the wavelength. The mean index rises by 0.3728 from 656 to 486 nm, for an Abbe number of 1.9, which doesn't count, since the crystal absorbs at or near those wavelengths.", "Sunlight (AM1.5G) offers 34.4 mA/cm² above the band gap of 1.36 eV, of which a film 500 nm thick on a mirror, with no reflection at its front, absorbs 25.6 by direct transitions. With only the radiative loss of a perfect absorber with that gap, a film's efficiency would be 24.9%. That is as uncertain as the absorption near the edge.", "The shift exceeds the gap that it corrects, so the strength of the absorption near the edge is uncertain. Where that absorption is strong, the index is uncertain too, even at long wavelengths. In a magnet one shift for all transitions is crude, and those within an ion's own shell, which colour many such crystals, are missing. With Np, spin–orbit coupling could lower the edge by anything from almost nothing to about 1.2 eV, and no value from this spectrum is corrected for that. If p, d or f levels of Np form a band edge, spin–orbit coupling mixes them, which can brighten a weak or forbidden transition, though not one that parity forbids, and can shrink the spread between polarisations. r²SCAN+rVV10 misplaces the f levels of Np, so the transitions from or to them are unreliable.", "The remaining notes are on the crystal's structure and ground state.", "The crystal's relaxation moved far from the starting structure.", "The magnetic order is undecided, since the lowest states are too close to rank with confidence."]}, "run_times": {"this_property": ["HSE06 single point with band energies, 2 runs (12 atoms, 24 k-points, bands at 5 k-points, spin-polarised): 6.0 to 8.7 min each on 16 vCPUs (Intel Xeon).", "PBEsol+U single point, 2 runs (12 atoms, 8 k-points, spin-polarised): 18 to 32 s each on 4 vCPUs (Intel Xeon).", "PBEsol+U search for the lowest filling of the orbitals (12 atoms, 8 k-points, spin-polarised, light settings): 3.6 min on 4 vCPUs (Intel Xeon).", "r²SCAN+rVV10 single point with independent-particle optics, 2 runs (12 atoms, 96 k-points, spin-polarised): 1.8 min (1 k-point for the optics, 28 empty bands) and 11 min (76 empty bands, k·p interpolation between the k-points) on 16 vCPUs (Intel Xeon).", "Together these used 7.6 vCPU-hours."]}}